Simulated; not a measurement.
{"formula": "Ba2ZnWO6", "space_group": "Fm-3m", "property": "the band gap in the modified Becke–Johnson potential, a semilocal stand-in for a hybrid", "method": {"name": "the mBJ potential, starting from the crystal as relaxed in r²SCAN", "program": "VASP 6.6.1", "run_in": "mBJ", "in_general": "Tran and Blaha's potential (2009) is made for gaps. It is self-consistent on the ground state's structure and magnetic order, without spin–orbit coupling. In our tests against measured gaps, it erred by 0.2 eV without bias for 29 common s–p semiconductors, where r²SCAN was 0.55 too low. mBJ averaged 0.7 too low for wide-gap insulators, 0.4 for empty d shells and 1.3 for copper(I). Open d shells can be far off. VASP gives the potential and its levels, and our own scripts find the band edges.", "caveats": ["The authors of mBJ fitted its two parameters to the measured band gaps of 23 solids, and this crystal may have been among them."]}, "values": {"band_gap_in_mBJ_in_eV": 4.1, "excess_of_the_least_direct_gap_over_the_band_gap_in_mBJ_in_eV": 0.11}, "structure": {"cell": {"a": 8.126}, "sites": [["Ba", "8c", 0.25, 0.25, 0.25], ["Zn", "4a", 0, 0, 0], ["W", "4b", 0.5, 0.5, 0.5], ["O", "24e", 0.2627, 0, 0]], "relaxed_in": "r²SCAN", "starting_structure": "a calculated one from the Materials Project"}, "notes_on_the_results": {"notes": ["Band gap in mBJ, by VASP, on the structure that r²SCAN gave: 4.10 eV, indirect, from a point near k = (0.48, 0.48, 0.1) to X. The least direct gap is 4.22 eV, at X. Here k is in the reciprocal axes of the conventional cell.", "The potential's strength c, which follows from the cell's mean of |∇ρ|/ρ, is 1.39. Becke and Johnson's own potential has c = 1.", "Band gap in r²SCAN itself, by our DFT code in the ground state: 3.43 eV, indirect, from a point near k = (0.44, 0.44, 0.05) to X."]}, "run_times": {"this_calculation": ["VASP, mBJ ground state and band-edge search (10 atoms, 4×4×4 k-mesh): 3.0 min on 16 vCPUs (Intel Xeon)."]}}